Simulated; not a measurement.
{"molecule": "ScCl2Br", "what": "How bromodichloroscandium ionises, takes up an electron and breaks into ions, in the gas", "formula": "BrCl2Sc", "about": "Each species is calculated as one molecule in vacuum, in its lowest form found. Molecules are chosen to fill series, and some have never been made.", "series": ["The ions of MCl2Br, in the gas", "The ions of ScCl2X, in the gas", "The ions of ScCl₃₋ₙBrₙ, in the gas", "Ions by the loss of Cl from MCl2Br, in the gas", "Ions by the loss of Cl from ScCl2X, in the gas", "Ions by the loss of Br from MCl2Br, in the gas", "Ions by the loss of X from ScCl2X, in the gas"], "method": {"program": "PySCF 2.15.1, with density fitting. Our own code converges most of its orbitals, by direct minimisation, moves the atoms, and does some of its sums in a faster order.", "structures": "Relaxed in ωB97X-D3(BJ) and def2-TZVP (def2-SVP on C and H past 12 atoms), with core potentials beyond Kr, and with diffuse s and p functions for an anion. Differences of its forces gave the harmonic vibrations. Hirshfeld's charges and spins rest on spherical, spin-restricted Hartree–Fock atoms in their ground configurations, with fractional fillings.", "search": "A neutral's shapes, conformers and spins were searched with the learned potential OrbMol-v2, and then with DFT. Each ion was relaxed in its likely spins, first in def2-SVP, from the neutral's structure, from forms that the potential proposed and, with up to 8 atoms, from stretched and bent ones. It's the lowest form that any start reached, even if its bonds changed. Other isomers weren't searched for, and may lie lower.", "energies": "Differences of single points on those structures, with all electrons and scalar relativity (X2C), in x2c-TZVPPall with diffuse s, p and d functions (on H, x2c-TZVPall with a diffuse s). Each electronic state is the lowest found in ωB97X-D3(BJ), and the other methods start from it. Open shells are unrestricted, and so is a singlet where that was found to lower it. The main method is ωB97M-V, whose VV10 term is added after convergence, and B2GP-PLYP is a double hybrid. Each species has the spin that is lowest in ωB97M-V, unless all three other functionals put another lower. PBE0, and r²SCAN more so, tend to spread a hole or an extra electron too widely, which makes such ions too stable. An anion counts only if it holds its electron, in ωB97M-V and at its own structure, since the energy of one that doesn't depends on the basis.", "CCSD(T)": "On BHandHLYP's determinant of the same state, in x2c-QZVPPall with diffuse s to f functions (on H, x2c-TZVPPall with diffuse s and p). The empty orbitals are cut to the natural ones with fillings over about 10⁻⁴, and MP2 adds the rest. The valence is correlated, with the outer core of groups 1 to 12 and the filled d shell of groups 13 and 14. It isn't extrapolated to a complete basis.", "shared_terms": "Every method's value includes the same spin–orbit shift, from two-component X2C with Boettger's screening, in a split-valence basis, with 30% exact and 70% non-collinear Slater exchange, whose spin part is scaled where a transition metal's spin would otherwise change. In tests that scaling itself lowered a state by up to 0.14 eV (2% of an ionisation energy), and which states had it isn't recorded. The shift can also miss much of a degenerate level's lowering, which matters most in small radicals of heavy metals. Adiabatic values and thresholds are for 0 K, with the same unscaled zero-point energies. Vertical ones have none. An affinity is positive where the anion lies below the neutral.", "neutrals_whose_search_was_refined_in_PBE0-D3(BJ)_in_dft": ["ScCl2Br", "ScCl2"]}, "checks_against_measurements": ["On 24 measured vertical ionisation energies of transition metals' compounds (d⁰ and d¹⁰ halides and oxides, metallocenes and two carbonyls), ωB97M-V is off by a mean of 0.22 eV (2.3%), which passes the limit of 5% that was set beforehand, as do its trends. It had no case like this one, so this counts as unchecked.", "On 23 measured adiabatic ionisation energies of transition metals' compounds (small oxides, carbonyls, Cp compounds and three monofluorides), ωB97M-V is off by a mean of 0.22 eV (2.9%), which passes the limit of 5% that was set beforehand, as do its trends. It had no case like this one, so this counts as unchecked.", "On 36 measured adiabatic electron affinities of transition metals' compounds (mostly oxides and carbonyls, with only two halides), ωB97M-V is off by a mean of 0.20 eV (9.8%), which passes the limit of 12% that was set beforehand, as do its trends. It had no case like this one, so this counts as unchecked.", "On 14 measured vertical detachment energies (two thirds of them of metal halides' closed-shell anions), ωB97M-V is off by a mean of 0.13 eV (2.7%), but that is too few to judge. It gave no value for 1 more. Its mean signed error is -2.0%, and its largest is 0.22 eV. Its differences between related molecules are 17% off, and 5 of the 5 that are clearly not zero have the right sign. The other methods' mean errors are PBE0-D3(BJ) 11.1% on 14, r²SCAN-D4 15.0% on 14, B2GP-PLYP-D3(BJ) 5.4% on 14, CCSD(T) 1.2% on 14.", "On 16 measured thresholds of dissociative ionisation (of halomethanes, three hydrides and three carbonyls), ωB97M-V is off by a mean of 0.25 eV (2.1%), which passes the limit of 3% that was set beforehand, as do its trends. It had no case like this one, so this counts as unchecked.", "Vertical affinities and the other thresholds have no check of their own."], "check_of_the_search": "120 of these molecules, of up to 25 atoms, were drawn at random and calculated again from other starts, with twice the search. Of 63 main-group ones, 59 kept their ionisation energies and adiabatic affinity within 0.05 eV (about 0.5% of an ionisation energy), and in 1 a value changed by over 0.2 eV or only one search found the ion. Of 57 with a transition metal, 54 kept their ionisation energies and adiabatic affinity within 0.05 eV (about 0.5% of an ionisation energy), and in none a value changed by over 0.2 eV or only one search found the ion.", "check_in_a_second_code": "Psi4 1.11 repeated ωB97M-V's single points for 56 small molecules drawn at random, from its own first guess and with no search for the electronic state. Of 99 adiabatic ionisation energies and affinities, 88 agree within 0.02 eV (about 0.2% of an ionisation energy, or 1% of an affinity), and 9 differ by over 0.1 eV. In 8 of those Psi4's total energies are the higher, as they would be if it stopped in a higher state. The median difference is 0.3 meV. ", "doubts": ["Some of these results are doubtful; see the notes after them."], "ionisation": {"vertical_ionisation_energy": {"eV": {"ωB97M-V": 11.02, "PBE0-D3(BJ)": 10.74, "r²SCAN-D4": 10.53, "B2GP-PLYP-D3(BJ)": 11.04, "CCSD(T)": 11.12}, "agreement": "They agree on its sign, and span 0.59 eV (5% of ωB97M-V's).", "of_which_eV": {"spin–orbit": -0.05}}, "adiabatic_ionisation_energy": {"eV": {"ωB97M-V": 10.45, "PBE0-D3(BJ)": 10.3, "r²SCAN-D4": 10.25, "B2GP-PLYP-D3(BJ)": 10.49, "CCSD(T)": 10.6}, "agreement": "They agree on its sign, and span 0.35 eV (3% of ωB97M-V's).", "of_which_eV": {"zero-point": 0.0, "spin–orbit": -0.02}}, "the_ion's_relaxation_from_the_neutral's_structure_in_ωB97M-V_eV": -0.6, "the_orbital_that_is_emptied_in_ωB97M-V": {"percent_on": {"Br 4p": 84, "Cl 3p": 13}, "rms_radius_Å": 1.8, "without_that_electron_it_is_a": "doublet"}}, "attachment": {"vertical_electron_affinity": {"eV": {"ωB97M-V": 1.7, "PBE0-D3(BJ)": 1.69, "r²SCAN-D4": 1.67, "B2GP-PLYP-D3(BJ)": 1.59, "CCSD(T)": 1.6}, "agreement": "They agree on its sign, and span 0.11 eV (6% of ωB97M-V's).", "of_which_eV": {"spin–orbit": 0.0}}, "adiabatic_electron_affinity": {"eV": {"ωB97M-V": 2.0, "PBE0-D3(BJ)": 1.92, "r²SCAN-D4": 1.89, "B2GP-PLYP-D3(BJ)": 1.84, "CCSD(T)": 1.82}, "agreement": "They agree on its sign, and span 0.18 eV (9% of ωB97M-V's).", "of_which_eV": {"zero-point": 0.02, "spin–orbit": 0.0}}, "anion's_vertical_detachment_energy": {"eV": {"ωB97M-V": 2.26, "PBE0-D3(BJ)": 2.2, "r²SCAN-D4": 2.13, "B2GP-PLYP-D3(BJ)": 2.1, "CCSD(T)": 2.11}, "agreement": "They agree on its sign, and span 0.16 eV (7% of ωB97M-V's).", "of_which_eV": {"spin–orbit": 0.0}}, "the_ion's_relaxation_from_the_neutral's_structure_in_ωB97M-V_eV": -0.28, "the_extra_electron's_orbital_in_the_relaxed_anion_in_ωB97M-V": {"percent_on": {"Sc 3d": 59, "Sc 4s": 23, "beyond the free atoms' filled and partly filled shells": 18}, "rms_radius_Å": 1.5, "without_that_electron_it_is_a": "singlet"}}, "breaking": {"a_threshold_is": "The least energy that an electron has to bring, for two parts at rest in their lowest forms. An ion can appear later than that, since no barrier or rate of breaking is calculated, and attachment happens only at the molecule's resonances, which aren't calculated either. A negative threshold means that the step gives out energy. To break a bond into neutrals or an ion pair, an electron usually has to excite the molecule first, which can take several eV more than the energy given. Only the breaks that are listed were calculated, and another, such as one within a ligand or the loss of H2 or HX, may need less.", "breaks": [{"parts": [{"species": "ScClBr", "name": "bromochloroscandium", "spins": {"ScClBr": "doublet", "ScClBr⁺": "singlet", "ScClBr⁻": "singlet"}, "in_ωB97M-V_eV": {"adiabatic ionisation energy": 7.18, "adiabatic electron affinity": 1.6}}, {"species": "Cl", "name": "chlorine atom", "spins": {"Cl": "doublet", "Cl⁺": "triplet", "Cl⁻": "singlet"}, "in_ωB97M-V_eV": {"adiabatic ionisation energy": 12.99, "adiabatic electron affinity": 3.59}}], "thresholds": [{"bond dissociation energy at 0 K": "ScCl2Br → ScClBr + Cl", "eV": {"ωB97M-V": 5.05, "PBE0-D3(BJ)": 5.16, "r²SCAN-D4": 5.25, "B2GP-PLYP-D3(BJ)": 5.27, "CCSD(T)": 5.41}, "agreement": "They agree on its sign, and span 0.36 eV (7% of ωB97M-V's).", "of_which_eV": {"zero-point": -0.04, "spin–orbit": -0.04}}, {"dissociative ionisation": "e⁻ + ScCl2Br → ScClBr⁺ + Cl + 2 e⁻", "eV": {"ωB97M-V": 12.23, "PBE0-D3(BJ)": 12.16, "r²SCAN-D4": 12.17, "B2GP-PLYP-D3(BJ)": 12.26, "CCSD(T)": 12.33}, "agreement": "They agree on its sign, and span 0.17 eV (1% of ωB97M-V's).", "of_which_eV": {"zero-point": -0.03, "spin–orbit": -0.04}, "dissociation_energy_of_ScCl2Br⁺_into_these_in_ωB97M-V_eV": 1.78}, {"dissociative ionisation": "e⁻ + ScCl2Br → ScClBr + Cl⁺ + 2 e⁻", "eV": {"ωB97M-V": 18.03, "PBE0-D3(BJ)": 18.13, "r²SCAN-D4": 18.28, "B2GP-PLYP-D3(BJ)": 18.16, "CCSD(T)": 18.31}, "agreement": "They agree on its sign, and span 0.28 eV (2% of ωB97M-V's).", "of_which_eV": {"zero-point": -0.04, "spin–orbit": -0.01}, "dissociation_energy_of_ScCl2Br⁺_into_these_in_ωB97M-V_eV": 7.58}, {"dissociative attachment": "e⁻ + ScCl2Br → ScClBr⁻ + Cl", "eV": {"ωB97M-V": 3.45, "PBE0-D3(BJ)": 3.63, "r²SCAN-D4": 3.77, "B2GP-PLYP-D3(BJ)": 3.68, "CCSD(T)": 3.63}, "agreement": "They agree on its sign, and span 0.32 eV (9% of ωB97M-V's).", "of_which_eV": {"zero-point": -0.05, "spin–orbit": -0.04}, "dissociation_energy_of_ScCl2Br⁻_into_these_in_ωB97M-V_eV": 5.45}, {"dissociative attachment": "e⁻ + ScCl2Br → ScClBr + Cl⁻", "eV": {"ωB97M-V": 1.46, "PBE0-D3(BJ)": 1.64, "r²SCAN-D4": 1.68, "B2GP-PLYP-D3(BJ)": 1.76, "CCSD(T)": 1.88}, "agreement": "They agree on its sign, and span 0.42 eV (29% of ωB97M-V's).", "of_which_eV": {"zero-point": -0.04, "spin–orbit": 0.0}, "dissociation_energy_of_ScCl2Br⁻_into_these_in_ωB97M-V_eV": 3.46}, {"ion pair": "e⁻ + ScCl2Br → ScClBr⁺ + Cl⁻ + e⁻", "eV": {"ωB97M-V": 8.65, "PBE0-D3(BJ)": 8.64, "r²SCAN-D4": 8.6, "B2GP-PLYP-D3(BJ)": 8.76, "CCSD(T)": 8.8}, "agreement": "They agree on its sign, and span 0.20 eV (2% of ωB97M-V's).", "of_which_eV": {"zero-point": -0.03, "spin–orbit": 0.0}}]}, {"parts": [{"species": "ScCl2", "name": "scandium dichloride", "spins": {"ScCl2": "doublet", "ScCl2⁺": "singlet", "ScCl2⁻": "singlet"}, "in_ωB97M-V_eV": {"adiabatic ionisation energy": 7.17, "adiabatic electron affinity": 1.57}}, {"species": "Br", "name": "bromine atom", "spins": {"Br": "doublet", "Br⁺": "triplet", "Br⁻": "singlet"}, "in_ωB97M-V_eV": {"adiabatic ionisation energy": 11.71, "adiabatic electron affinity": 3.23}}], "thresholds": [{"bond dissociation energy at 0 K": "ScCl2Br → ScCl2 + Br", "eV": {"ωB97M-V": 4.34, "PBE0-D3(BJ)": 4.55, "r²SCAN-D4": 4.64, "B2GP-PLYP-D3(BJ)": 4.67, "CCSD(T)": 4.77}, "agreement": "They agree on its sign, and span 0.43 eV (10% of ωB97M-V's).", "of_which_eV": {"zero-point": -0.04, "spin–orbit": -0.15}}, {"dissociative ionisation": "e⁻ + ScCl2Br → ScCl2⁺ + Br + 2 e⁻", "eV": {"ωB97M-V": 11.51, "PBE0-D3(BJ)": 11.56, "r²SCAN-D4": 11.58, "B2GP-PLYP-D3(BJ)": 11.68, "CCSD(T)": 11.69}, "agreement": "They agree on its sign, and span 0.18 eV (2% of ωB97M-V's).", "of_which_eV": {"zero-point": -0.02, "spin–orbit": -0.15}, "dissociation_energy_of_ScCl2Br⁺_into_these_in_ωB97M-V_eV": 1.06}, {"dissociative ionisation": "e⁻ + ScCl2Br → ScCl2 + Br⁺ + 2 e⁻", "eV": {"ωB97M-V": 16.05, "PBE0-D3(BJ)": 16.3, "r²SCAN-D4": 16.45, "B2GP-PLYP-D3(BJ)": 16.34, "CCSD(T)": 16.45}, "agreement": "They agree on its sign, and span 0.40 eV (2% of ωB97M-V's).", "of_which_eV": {"zero-point": -0.04, "spin–orbit": -0.2}, "dissociation_energy_of_ScCl2Br⁺_into_these_in_ωB97M-V_eV": 5.6}, {"dissociative attachment": "e⁻ + ScCl2Br → ScCl2⁻ + Br", "eV": {"ωB97M-V": 2.77, "PBE0-D3(BJ)": 3.05, "r²SCAN-D4": 3.2, "B2GP-PLYP-D3(BJ)": 3.04, "CCSD(T)": 3.01}, "agreement": "They agree on its sign, and span 0.43 eV (16% of ωB97M-V's).", "of_which_eV": {"zero-point": -0.05, "spin–orbit": -0.15}, "dissociation_energy_of_ScCl2Br⁻_into_these_in_ωB97M-V_eV": 4.77}, {"dissociative attachment": "e⁻ + ScCl2Br → ScCl2 + Br⁻", "eV": {"ωB97M-V": 1.11, "PBE0-D3(BJ)": 1.29, "r²SCAN-D4": 1.31, "B2GP-PLYP-D3(BJ)": 1.43, "CCSD(T)": 1.51}, "agreement": "They agree on its sign, and span 0.40 eV (36% of ωB97M-V's).", "of_which_eV": {"zero-point": -0.04, "spin–orbit": 0.0}, "dissociation_energy_of_ScCl2Br⁻_into_these_in_ωB97M-V_eV": 3.11}, {"ion pair": "e⁻ + ScCl2Br → ScCl2⁺ + Br⁻ + e⁻", "eV": {"ωB97M-V": 8.28, "PBE0-D3(BJ)": 8.3, "r²SCAN-D4": 8.25, "B2GP-PLYP-D3(BJ)": 8.45, "CCSD(T)": 8.43}, "agreement": "They agree on its sign, and span 0.20 eV (2% of ωB97M-V's).", "of_which_eV": {"zero-point": -0.02, "spin–orbit": 0.0}}]}], "notes": ["In ωB97M-V the lowest dissociative ionisation here is e⁻ + ScCl2Br → ScCl2⁺ + Br + 2 e⁻, at 11.51 eV. It's the lowest in the other methods too.", "In ωB97M-V the lowest dissociative attachment here is e⁻ + ScCl2Br → ScCl2 + Br⁻, at 1.11 eV. It's the lowest in the other methods too."]}, "structures": [{"species": "ScCl2Br", "spin": "singlet", "in_ωB97X-D3(BJ)": {"parts": [{"part": "Sc", "count": 1, "Hirshfeld_charge_e": 0.66}, {"part": "Cl", "count": 2, "distances_Å": {"Sc–Cl": 2.265}, "Hirshfeld_charge_e": -0.23}, {"part": "Br", "count": 1, "distances_Å": {"Sc–Br": 2.417}, "Hirshfeld_charge_e": -0.2}], "angles_degrees": {"Br–Sc–Cl": [120], "Cl–Sc–Cl": [120]}, "zero_point_energy_eV": 0.092, "harmonic_wavenumbers_cm⁻¹": "68 79 88 299 454 493", "atoms_Å": "Sc 0.000 0.000 0.000; Cl -0.482 -0.129 -2.209; Cl 1.624 1.407 0.715; Br -1.213 -1.360 1.588"}}, {"species": "ScCl2Br⁺", "spin": "doublet", "⟨S²⟩_in_ωB97M-V": 0.76, "starts_relaxed": {"by the learned potential": 20, "by DFT": 9}, "in_ωB97X-D3(BJ)": {"parts": [{"part": "Sc", "count": 1, "Hirshfeld_charge_e": 0.89, "Hirshfeld_spin": 0.0}, {"part": "Cl", "count": 1, "distances_Å": {"Sc–Cl": 2.294}, "Hirshfeld_charge_e": 0.0, "Hirshfeld_spin": 0.34}, {"part": "Cl", "count": 1, "distances_Å": {"Sc–Cl": 2.19}, "Hirshfeld_charge_e": -0.09, "Hirshfeld_spin": 0.0}, {"part": "Br", "count": 1, "distances_Å": {"Sc–Br": 2.518}, "Hirshfeld_charge_e": 0.2, "Hirshfeld_spin": 0.65}], "angles_degrees": {"Br–Sc–Cl": [71, 119], "Cl–Sc–Cl": [120]}, "zero_point_energy_eV": 0.092, "harmonic_wavenumbers_cm⁻¹": "56 74 155 256 409 531", "atoms_Å": "Sc 0.000 0.000 0.000; Cl -1.771 0.054 -1.457; Cl 0.631 1.816 1.047; Br -1.883 -1.373 0.953"}}, {"species": "ScCl2Br⁻", "spin": "doublet", "⟨S²⟩_in_ωB97M-V": 0.75, "starts_relaxed": {"by the learned potential": 20, "by DFT": 8}, "in_ωB97X-D3(BJ)": {"parts": [{"part": "Sc", "count": 1, "Hirshfeld_charge_e": 0.18, "Hirshfeld_spin": 0.95}, {"part": "Cl", "count": 2, "distances_Å": {"Sc–Cl": 2.391}, "Hirshfeld_charge_e": -0.39, "Hirshfeld_spin": 0.02}, {"part": "Br", "count": 1, "distances_Å": {"Sc–Br": 2.55}, "Hirshfeld_charge_e": -0.39, "Hirshfeld_spin": 0.02}], "angles_degrees": {"Br–Sc–Cl": [120], "Cl–Sc–Cl": [120]}, "zero_point_energy_eV": 0.074, "harmonic_wavenumbers_cm⁻¹": "67 76 78 228 352 386", "atoms_Å": "Sc 0.000 0.000 0.000; Cl -0.117 -0.439 -2.347; Cl 1.511 1.659 0.827; Br -1.479 -1.300 1.621"}}], "notes_on_the_results": {"doubts": ["ωB97M-V is 0.43 eV from CCSD(T) for ScCl2Br → ScCl2 + Br (and over 0.35 eV for 4 more thresholds), so the main value is unsure.", "In the reference determinant of CCSD(T), ScClBr⁻ is a mixture of spins (⟨S²⟩ is 0.39, against 0.00 for a pure singlet), which makes CCSD(T) and B2GP-PLYP-D3(BJ) less sure.", "In the reference determinant of CCSD(T), ScCl2⁻ is a mixture of spins (⟨S²⟩ is 0.34, against 0.00 for a pure singlet), which makes CCSD(T) less sure."]}, "run_times": ["ωB97X-D3(BJ) relaxations of a neutral species, with its vibrations, and its single points in four functionals and with spin–orbit coupling, and its ions at that structure, its Hartree–Fock orbitals and its dipole in small fields, in PySCF, 5 runs (1 to 4 atoms): 18 to 557 s each on 4 vCPUs (AMD EPYC, Intel Xeon).", "CCSD(T) in a quadruple-zeta basis, in PySCF, 12 runs (3 to 4 atoms): 49 to 968 s each on 8 vCPUs (AMD EPYC).", "search over the ions' shapes, conformers and spins, with the learned potential OrbMol-v2, 3 runs (3 to 4 atoms): 16 to 21 s each on 4 vCPUs (AMD EPYC, Intel Xeon).", "ωB97X-D3(BJ) relaxations of a cation, with its vibrations, and its single points in four functionals and with spin–orbit coupling, in PySCF, 5 runs (1 to 4 atoms): 14 to 1,433 s each on 4 vCPUs (AMD EPYC).", "ωB97X-D3(BJ) relaxations of an anion, with its vibrations, and its single points in four functionals and with spin–orbit coupling, in PySCF, 5 runs (1 to 4 atoms): 13 to 771 s each on 4 vCPUs (AMD EPYC).", "search over shapes, conformers and spins, with the learned potential OrbMol-v2 (3 atoms): 10 s on 4 vCPUs (AMD EPYC).", "CCSD(T) in a quadruple-zeta basis, in PySCF, 6 runs (1 atoms): 6 to 16 s each on 4 vCPUs (AMD EPYC)."]}